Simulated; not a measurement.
{"formula": "CoSO4", "space_group": "I-4", "property": "magnetic ordering temperature, exchange couplings and magnons", "method": {"name": "r²SCAN+U (U = 2.3 eV on Co) fit to collinear orders' energies, with a classical Monte Carlo", "program": "The DFT code and UppASD 6.0.2", "known_error": "On oxides and fluorides with a U it was mostly too low, and came within a quarter of the measured ordering temperature for 7 of 9 in our first test but only 1 of 11 in a second, where it gave 0.1 to 2 times the measured one, and it was far too high for a ferromagnetic iodide."}, "notes": ["The couplings are from the energies of collinear orders, with the relaxed crystal held. 20 runs were made, in cells of up to 24 atoms. The k-meshes have 30 to 64 points.", "The magnons are from linear spin-wave theory without anisotropy.", "The Curie–Weiss temperature is much rougher than an ordering temperature, and can have the wrong sign where couplings compete.", "A coupling's neighbours are the number of such pairs that an atom of its first site has, on average.", "With the same couplings, quantum spins S would have mean-field and Curie–Weiss temperatures (S + 1)/S times as large as these classical ones.", "With a U the couplings and magnons may still be too strong. Classical spins order too low, which can hide that in the temperature.", "The remaining notes are on the crystal's structure and ground state.", "In our tests on oxides, the gap in r²SCAN with a U missed measured ones by 0.5 eV on average, and was about as often too wide as too narrow.", "r²SCAN+U can choose the wrong magnetic order, or give one to a crystal that really has none."], "values": {"neel_temperature_K": 3.0, "mean_field_temperature_K": 4.2, "curie_weiss_temperature_K": -6.6, "model_keeps_the_order": true, "magnon_bandwidth_meV": 0.93, "fastest_magnon_speed_km_per_s": 0.51, "slowest_magnon_speed_km_per_s": 0.26, "mean_spins_with_what_they_induce_μB": {"Co": 3.0}, "chief_couplings": [{"pair": "Co–Co", "distance_Å": 5.02, "neighbours": 4, "spins": "parallel", "J_meV": -0.08}, {"pair": "Co–Co", "distance_Å": 5.09, "neighbours": 8, "spins": "opposed", "J_meV": -0.17}, {"pair": "Co–Co", "distance_Å": 7.1, "neighbours": 4, "spins": "parallel", "J_meV": 0.0}, {"pair": "Co–Co", "distance_Å": 7.3, "neighbours": 2, "spins": "parallel", "J_meV": 0.0}, {"pair": "Co–Co", "distance_Å": 8.74, "neighbours": 8, "spins": "opposed", "J_meV": 0.0}, {"pair": "Co–Co", "distance_Å": 8.86, "neighbours": 8, "spins": "parallel", "J_meV": 0.0}]}, "measured": ["Measured on CoSO4 (phase not stated): Curie-Weiss temperature -45 K (magnetic susceptibility).", "Measured on CoSO4 (phase not stated): Curie-Weiss temperature -29.9 K (fit to data above 0 C, magnetic susceptibility).", "Measured on CoSO4 (phase not stated): Curie-Weiss temperature -45 K (Curie-Weiss fit to paramagnetic susceptibility).", "Measured on CoSO4 (β, CuSO4 type): Néel temperature 12 K.", "Measured on CoSO4 (β, Pnma): Néel temperature 12 K."], "structure": {"cell": {"a": 5.022, "c": 7.3}, "sites": [["Co", "2a", 0, 0, 0], ["S", "2c", 0, 0.5, 0.25], ["O", "8g", 0.1958, 0.3549, 0.364]], "relaxed_in": "r²SCAN+U (U = 2.3 eV on Co)", "starting_structure": "a calculated one from the Open Quantum Materials Database"}, "ground_state": {"method": "r²SCAN+U", "program": "dft", "energy_above_hull_meV_per_atom": 49, "magnetic_order": "antiferromagnetic"}, "notes_on_the_results": {"notes": ["They are fitted to E = −Σ J e·e over pairs of unit vectors, so a positive J favours parallel spins. There are 7 couplings, out to 8.9 Å, which take in those of longer bonds. Of the couplings, 1 is too small to tell from none, and taken as none. The fit misses the energies by 0.00 meV per spin, where those energies span 1.4 meV per spin.", "All of one atom's couplings add up to: Co +1.08 meV. In such a sum each counts as positive where it favours this order. In the model, parallel spins lie 1.4 meV per spin above this order, with the structure held.", "In the model this order is stable against every small turn, so no spiral, canting or other order lies lower.", "The remaining notes are on the crystal's structure and ground state.", "The crystal lies 49 meV per atom above another structure of this formula, one from the Materials Project in space group Cmcm."]}, "run_times": {"this_property": ["r²SCAN+U single point, 10 runs (spin-polarised): from 15 s to 37 s (both of those: 12 atoms, 64 k-points) on 4 vCPUs (Intel Xeon), summing to 4.8 min.", "r²SCAN+U single point, 10 runs (24 atoms, spin-polarised): from 12 s (30 k-points) to 37 s (32 k-points) on 16 vCPUs (Intel Xeon), summing to 3.2 min.", "UppASD, classical Heisenberg Monte Carlo temperature scan with the model's ground state and spin waves (2 spins and 34 couplings per cell, supercells of some thousands of spins): 17 s on 16 vCPUs (Intel Xeon).", "Together these used 75 vCPU-minutes."]}}